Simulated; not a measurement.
{"formula": "Li3AmO4", "space_group": "I4/mmm", "property": "magnetic ordering temperature, exchange couplings and magnons", "method": {"name": "r²SCAN linear response, with a classical Monte Carlo", "program": "The DFT code and UppASD 6.0.2", "known_error": "Our tests had too few crystals with such spins to give its error."}, "notes": ["These values belong to the calculated collinear order, which may well not be the real one, and another order would have others.", "The spins are turned slightly, with all the electrons free to relax, and the energy is mapped on E = −Σ J e·e over pairs of unit vectors, so a positive J favours parallel spins.", "The response is on a k-mesh of 180 points, with 172 empty bands and a smearing of 0.05 eV.", "The Curie–Weiss temperature is much rougher than an ordering temperature, and can have the wrong sign where couplings compete.", "With the same couplings, quantum spins S would have mean-field and Curie–Weiss temperatures (S + 1)/S times as large as these classical ones.", "An element's sites are numbered as they come in the structure.", "The remaining notes are on the crystal's structure and ground state.", "Nearly all the compounds of Am from which the hull is built are copies of like elements' compounds, so a missing competing phase is likelier than usual.", "A partly filled 5f shell has several states in r²SCAN, and a calculation can end in one that is up to 0.1 eV per atom above the lowest, with another gap and another ranking of the magnetic orders. In our tests against measurement, r²SCAN bound trivalent americium too weakly, by about 0.8 eV for each Am atom, and tetravalent by 0.4. So it can make americium divalent where it really isn't.", "r²SCAN puts the filled 5f levels of americium too high and the empty ones too low, so the real gap may be much wider than r²SCAN's, as it was by 1.5 to 2 eV in our tests of three dioxides.", "With spin–orbit coupling a gap in r²SCAN is usually too narrow, so it needn't be nearer the real one than the gap without.", "r²SCAN can choose the wrong magnetic order, or give one to a crystal that really has none."], "caution": "Some of these results are doubtful; see the notes after them.", "values": {"neel_temperature_K": null}, "structure": {"cell": {"a": 4.406, "c": 8.352}, "sites": [["Li", "2a", 0, 0, 0], ["Li", "4d", 0, 0.5, 0.25], ["Am", "2b", 0, 0, 0.5], ["O", "4c", 0, 0.5, 0], ["O", "4e", 0, 0, 0.2635]], "relaxed_in": "r²SCAN", "starting_structure": "a guess, made by putting other elements into another crystal's structure, with its cell estimated from like compounds, by learned potentials and a fit to DFT's volumes"}, "ground_state": {"method": "r²SCAN", "program": "dft", "energy_above_hull_meV_per_atom": 0, "magnetic_order": "antiferromagnetic"}, "notes_on_the_results": {"notes": ["Because of the f moments of Am, none of the figures below is given as a value.", "In this calculation it is an insulator. Its spins are Am 4.04 μB, with what they induce around them. The moment on O2 (0.14 μB) counts as induced, and not as a spin. Spin–orbit coupling is left out, and the functional describes the f moments of Am badly, so what follows may be far from the truth.", "The chief couplings in meV, each with the first atom's number of such neighbours and how their spins lie: Am–Am −10.0 (4 at 4.41 Å, opposed), +0.24 (8 at 5.21 Å, half opposed), −0.32 (4 at 8.81 Å, parallel).", "All of one atom's couplings add up to: Am +39.3 meV. In such a sum each counts as positive where it favours this order. The model fades them out between 7 and 14 Å, and each sum is of the faded ones, though the chief couplings are given whole. In the model, parallel spins lie 39 meV per spin above this order, with the structure held.", "Cooled in UppASD, the model ends in a spiral or canted state, 0.11 meV per spin below this order. That gain is 0.5% of the cooled state's energy. In that state the Am–Am pairs at 5.21 Å that are opposed in this order have a mean cosine of 0.00, and the Am–Am pairs at 5.21 Å that are parallel in this order have a mean cosine of 0.00.", "In a classical Monte Carlo (UppASD) the cooled state orders at 71 K, against 153 K in mean field. That state isn't the collinear order that was calculated, but is nearly level with it and has no net moment either. In one direction its order has next to no stiffness, since its layers or chains are hardly coupled or since couplings cancel, and a lone layer or chain of such spins never quite orders. So the Monte Carlo's figure is only an estimate: the temperature at which the order spreads across the finite sample that was simulated, or across one of its layers. Whether and where the real crystal orders would depend on its anisotropy and on quantum fluctuations, which are left out. The Curie–Weiss temperature is −152 K for these classical spins.", "The remaining notes are on the crystal's structure and ground state.", "The ground state's moments on americium are the spins alone, without the orbital moments that spin–orbit coupling brings. The real moments on americium, and their order, may be quite different, or they may vanish."]}, "run_times": {"this_property": ["r²SCAN single point (16 atoms, 108 k-points, spin-polarised, light settings): 31 s on 4 vCPUs (Intel Xeon).", "r²SCAN single point with exchange couplings (16 atoms, 180 k-points, spin-polarised): 3.9 min on 16 vCPUs (Intel Xeon).", "UppASD, classical Heisenberg Monte Carlo temperature scan with the model's ground state (2 spins and 150 couplings per cell, supercells of some thousands of spins): 35 s on 16 vCPUs (AMD EPYC).", "Together these used 74 vCPU-minutes."]}}